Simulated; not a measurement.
{"material": "YB₁₂ on InGaP₂(001)", "family": "metallic compounds on III–V and II–VI semiconductors", "design": {"semiconductor": "InGaP2", "face": "(001)", "contact": "YB12"}, "name": "YB₁₂ on InGaP₂(001)", "semiconductor": "InGaP2", "semiconductor_face": "(001)", "contact": "YB12", "contact_structure": "relaxed from COD 2310102", "contact_space_group": "Fm-3m", "spin": "none, so any magnetic order is left out", "terminating_element": null, "segregated_element": null, "method": "Periodic cells of alternating semiconductor and contact, each with two interfaces and its own orientation of the contact, which takes the strain. The learned potential PET-MAD chose each cell's endings and arrangement. Our DFT code then relaxed all but the semiconductor's middle in r²SCAN (with that build's own PAW datasets, at 480 eV). That build's own runs of the bulk crystals set its energies and levels against tables of the crystals' lattices, energies of formation and HSE06 band edges. Those tables and the comparison with measurements were made beforehand, with older builds of our DFT code. A barrier joins r²SCAN's Fermi level to the bulk's HSE06 band edges through the electrostatic potential in that middle, with spin–orbit coupling in the valence edge. It and the interface energy are means of the cell's two interfaces. The interface energy is against the bulk semiconductor and the strained contact, whose strain energy is the learned potential's, at the chemical potentials given, which are in the middle of any range that is left free, and against the pure element for any added atoms. That with no reservoir has each cell at the potentials that favour it least, of those that the two crystals allow with the difference between the two mixed elements held as given. A relaxation has settled once its forces are under 0.12 eV/Å and the next step promises under 0.03 eV, or once they are under 0.35 eV/Å and two steps have gained under 0.03 eV.", "check_against_measurements": {"summary": "This method failed its comparison with measurements on such contacts. Against 47 published barriers of cleanly laid contacts on III–V crystals, nearly all pure metals and two on an antimony-covered face, it was 0.30 eV off (root mean square), and 0.19 eV too low on average. The difference between two contacts on one crystal was 0.22 eV off, which is worse than the 0.17 eV of predicting none, though the difference between two semiconductors under one metal did beat that. These compounds, the ordered alloys and interface energies are unchecked. So these values are this method's, and aren't known to be a real contact's.", "properties": {}}, "notes": ["every interface is clean and at 0 K; the search lets the outer 3 to 4 Å of each crystal mix, which for a reactive metal can take up most or all of the contact, as that may be only 11 Å thick", "the search is short and can miss the lowest arrangement, and the barriers have no image lowering or band bending", "the k-mesh is shifted to leave out the zone's centre, so states at a band's very edge aren't sampled; a negative barrier means that the Fermi level lies in the band, and its size is rough", "VASP supplied the band edges' small steps from the k-mesh to the true extrema, and the spin–orbit shift", "the two mixed elements' chemical potentials differ as the energies of formation of InP and GaP do, or as nearly as the contact allows", "InGaP₂ is an ordered crystal, which stands for the alloy with equal parts"], "caution": "Some of these results are doubtful; see the notes after them.", "electron_barrier_eV": 0.62, "hole_barrier_eV": 1.12, "hse06_band_gap_eV": 1.73, "interface_energy_J_per_m2": null, "interface_energy_with_no_reservoir_J_per_m2": null, "values_are": "means over the cells", "cells_without_a_result": 0, "barrier_standard_error_eV": 0.19, "barrier_standard_error_is": "from these cells' scatter", "chemical_potentials_against_the_elements_eV": {"In": -0.35, "Ga": -0.64, "P": -0.35, "Y": -1.74, "B": -0.14}, "cells": [{"contact_face": "(111)", "contact_strains_percent": [6.9, 2.8], "area_angstrom2": 80.1, "formula": "B124Ga20In21P47Y12", "electron_barrier_eV": 0.93, "hole_barrier_eV": 0.8, "interface_energy_J_per_m2": null, "k_mesh": [6, 2, 1], "largest_force_eV_per_angstrom": 0.096, "relaxation_settled": true, "thickest_mixed_layer_angstrom": 0.0, "contact_atoms": 136, "contact_atoms_over_3.6_angstrom_from_the_semiconductors": 92, "structure_from_the_learned_potential": {"lattice_angstrom": [[4.002, 4.002, 0.0], [-12.006, 8.004, 0.0], [3.727, 0.342, 40.353]], "species": ["B", "B", "B", "B", "B", "B", "B", "B", "B", "B", "B", "B", "B", "B", "B", "B", "B", "B", "B", "B", "B", "B", "B", "B", "B", "B", "B", "Y", "Y", "Y", "B", "B", "B", "B", "B", "B", "B", "B", "B", "P", "P", "P", "P", "P", "P", "In", "In", "In", "In", "In", "P", "P", "P", "P", "P", "Ga", "Ga", "Ga", "Ga", "Ga", "P", "P", "P", "P", "P", "In", "In", "In", "In", "In", "P", "P", "P", "P", "P", "Ga", "Ga", "Ga", "Ga", "Ga", "P", "P", "P", "P", "P", "In", "In", "In", "In", "In", "P", "P", "P", "P", "P", "Ga", "Ga", "Ga", "Ga", "Ga", "P", "P", "P", "P", "P", "In", "In", "In", "In", "In", "P", "P", "P", "P", "P", "Ga", "Ga", "Ga", "Ga", "Ga", "P", "In", "P", "P", "P", "P", "P", "B", "B", "B", "B", "B", "B", "B", "Y", "Y", "Y", "B", "B", "B", "B", "B", "B", "B", "B", "B", "B", "B", "B", "B", "B", "B", "B", "B", "B", "B", "B", "B", "B", "B", "B", "B", "B", "B", "B", "B", "B", "B", "B", "B", "B", "B", "B", "Y", "Y", "Y", "B", "B", "B", "B", "B", "B", "B", "B", "B", "B", "B", "B", "B", "B", "B", "B", "B", "B", "B", "B", "B", "B", "B", "B", "B", "B", "B", "B", "B", "B", "B", "B", "B", "B", "B", "B", "Y", "Y", "Y", "B", "B", "B", "B", "B", "B", "B", "B", "B"], "cartesian_positions_angstrom": [[-8.922, 7.688, -15.903], [-2.327, 7.615, -15.855], [-3.621, 6.299, -15.86], [-7.614, 9.004, -15.892], [-0.94, 2.328, -15.883], [1.744, 5.035, -15.864], [2.189, 3.242, -15.891], [-0.075, 5.475, -15.872], [0.864, 1.896, -15.858], [-8.076, 10.815, -15.872], [-10.701, 8.156, -15.852], [-4.519, 3.217, -15.826], [-8.5, 5.891, -15.826], [-5.821, 8.56, -15.786], [-1.403, 4.099, -15.786], [-3.17, 4.523, -15.776], [-6.764, 5.439, -15.799], [-5.396, 6.79, -15.734], [-9.331, 6.688, -14.428], [0.105, 2.736, -14.416], [-7.076, 11.142, -14.414], [1.502, 3.976, -14.398], [-6.648, 9.38, -14.377], [-5.363, 3.916, -14.357], [-0.286, 4.499, -14.386], [-4.023, 5.29, -14.338], [-5.804, 5.725, -14.279], [-9.389, 9.546, -13.815], [-2.666, 2.784, -13.728], [-4.074, 8.109, -13.715], [-0.235, 1.5, -13.334], [-7.025, 8.258, -13.122], [-6.776, 6.596, -13.097], [-8.429, 7.158, -13.049], [-2.904, 5.458, -13.017], [-1.7, 6.845, -13.01], [-1.098, 5.15, -13.022], [2.569, 4.274, -13.029], [-11.611, 7.944, -13.007], [-10.056, 7.744, -11.706], [-5.819, 7.927, -11.563], [-3.415, 4.382, -11.434], [-0.549, 4.095, -11.459], [-5.536, 3.842, -11.315], [1.658, 4.089, -11.327], [-10.02, 9.834, -10.02], [-6.064, 5.973, -9.94], [-1.972, 2.242, -9.95], [-6.075, 9.886, -9.933], [-1.922, 5.909, -9.715], [-8.065, 9.981, -8.393], [-8.06, 5.983, -8.378], [0.034, 1.998, -8.375], [-4.052, 6.034, -8.297], [0.106, 6.044, -8.225], [-8.031, 7.996, -7.057], [-4.003, 4.043, -6.969], [-4.034, 8.011, -7.008], [-0.009, -0.001, -7.067], [0.077, 3.995, -7.016], [-10.019, 7.994, -5.745], [-2.024, 8.012, -5.707], [-6.044, 8.009, -5.726], [2.046, 3.988, -5.707], [-1.957, 4.01, -5.721], [-6.003, 10.005, -4.164], [-2.001, 6.003, -4.164], [-6.003, 6.003, -4.164], [2.001, 2.001, -4.164], [-2.001, 2.001, -4.164], [-8.004, 6.003, -2.616], [-0.0, 6.003, -2.616], [-4.002, 6.003, -2.616], [-8.004, 10.005, -2.616], [0.0, 2.001, -2.616], [-8.004, 8.004, -1.308], [-4.002, 4.002, -1.308], [-4.002, 8.004, -1.308], [0.0, 0.0, -1.308], [0.0, 4.002, -1.308], [-10.005, 8.004, -0.0], [-2.001, 8.004, -0.0], [-6.003, 8.004, -0.0], [2.001, 4.002, -0.0], [-2.001, 4.002, -0.0], [-6.003, 10.005, 1.549], [-2.001, 6.003, 1.549], [-6.003, 6.003, 1.549], [2.001, 2.001, 1.549], [-2.001, 2.001, 1.549], [-8.004, 6.003, 3.098], [-0.0, 6.003, 3.098], [-4.002, 6.003, 3.098], [-8.004, 10.005, 3.098], [0.0, 2.001, 3.098], [-8.004, 8.004, 4.406], [-4.002, 4.002, 4.406], [-4.002, 8.004, 4.406], [0.0, 0.0, 4.406], [0.0, 4.002, 4.406], [-9.993, 7.963, 5.713], [-2.015, 8.017, 5.718], [-5.999, 7.99, 5.726], [2.001, 4.012, 5.712], [-2.003, 4.004, 5.711], [-9.947, 9.991, 7.207], [-2.078, 6.006, 7.249], [-2.053, 2.013, 7.265], [-5.944, 9.976, 7.298], [-6.038, 6.002, 7.297], [0.035, 1.976, 8.728], [-0.088, 6.092, 8.794], [-7.985, 9.926, 8.822], [-4.044, 5.978, 8.861], [-7.984, 6.01, 8.927], [-11.645, 7.934, 9.934], [-0.038, 4.022, 9.978], [-4.007, 7.961, 10.164], [-4.143, 4.041, 10.263], [-7.876, 8.013, 10.324], [-1.982, 3.701, 11.28], [2.061, 5.117, 11.29], [-9.924, 7.841, 11.457], [-5.869, 8.025, 11.61], [-2.192, 7.903, 11.747], [-8.24, 10.819, 12.881], [-0.064, 5.639, 12.944], [-1.634, 4.43, 13.058], [-1.935, 6.316, 13.061], [-10.783, 8.415, 13.082], [-6.71, 5.413, 13.104], [-5.574, 6.851, 13.175], [-0.46, 0.757, 13.202], [-7.241, 7.024, 13.272], [-5.617, 9.799, 13.734], [-4.267, 4.485, 13.901], [1.005, 3.092, 13.893], [-4.421, 7.2, 14.439], [-1.812, 3.346, 14.458], [-1.282, 1.559, 14.463], [-8.059, 8.0, 14.446], [-9.797, 8.596, 14.48], [-3.179, 8.558, 14.524], [-2.634, 6.827, 14.524], [-8.394, 9.778, 14.527], [0.961, 5.949, 14.568], [-0.709, 3.56, 15.899], [-10.086, 7.511, 15.901], [-4.744, 6.208, 15.93], [-6.044, 4.884, 15.929], [-6.942, 8.465, 15.841], [-7.394, 10.234, 15.941], [2.361, 4.419, 15.884], [0.581, 4.86, 15.954], [-5.18, 8.03, 15.873], [-9.208, 10.656, 15.913], [-2.937, 5.76, 15.969], [-1.601, 7.105, 15.975], [-0.277, 1.742, 15.988], [-8.258, 7.082, 15.991], [-2.506, 4.018, 15.991], [-10.534, 9.303, 15.988], [-3.868, 2.668, 15.987], [-7.819, 5.346, 16.013], [-3.711, 6.512, 17.405], [1.644, 5.19, 17.388], [-9.103, 7.867, 17.382], [-2.404, 7.886, 17.404], [-1.061, 2.571, 17.394], [-7.708, 9.131, 17.368], [-4.194, 8.276, 17.406], [-2.845, 2.961, 17.434], [-9.472, 9.663, 17.407], [-1.195, 5.331, 18.095], [-11.859, 8.004, 18.073], [-6.53, 6.659, 18.082], [-4.013, 5.472, 18.774], [1.335, 4.167, 18.767], [-9.409, 6.818, 18.752], [-5.371, 4.186, 18.782], [-0.007, 2.867, 18.762], [-6.686, 9.452, 18.745], [-3.596, 3.677, 18.802], [1.779, 2.38, 18.775], [-4.898, 9.04, 18.773], [-2.953, 5.764, 20.209], [2.421, 4.456, 20.183], [-8.285, 7.081, 20.16], [-1.637, 7.064, 20.187], [-0.28, 1.758, 20.179], [-6.988, 8.397, 20.179], [-3.837, 2.651, 20.286], [-10.499, 9.322, 20.236], [-5.2, 7.967, 20.22], [-4.766, 6.216, 20.237], [0.615, 4.9, 20.27], [-10.071, 7.565, 20.255], [-2.514, 3.98, 20.246], [-9.182, 10.658, 20.239], [-7.866, 5.281, 20.255], [-6.11, 4.846, 20.289], [-0.758, 3.551, 20.26], [-7.431, 10.208, 20.216], [-4.697, 3.429, 21.695], [0.727, 2.111, 21.666], [-5.972, 8.755, 21.652], [-3.302, 4.729, 21.691], [2.043, 3.48, 21.668], [-8.649, 6.113, 21.658], [-5.068, 5.217, 21.714], [0.259, 3.884, 21.718], [-6.427, 10.528, 21.682], [-2.111, 2.235, 22.39], [-8.773, 8.908, 22.352], [-3.446, 7.566, 22.384], [-1.017, 6.394, 23.082], [0.436, 1.07, 23.037], [-6.279, 7.73, 23.026], [-2.277, 5.022, 23.079], [3.077, 3.785, 23.047], [-7.606, 6.414, 23.026], [-0.469, 4.638, 23.088], [-7.164, 11.278, 23.03], [-5.822, 5.944, 23.071]]}, "structure_relaxed_in_r2scan": {"lattice_angstrom": [[4.002, 4.002, 0.0], [-12.006, 8.004, 0.0], [3.789, 0.343, 40.381]], "species": ["B", "B", "B", "B", "B", "B", "B", "B", "B", "B", "B", "B", "B", "B", "B", "B", "B", "B", "B", "B", "B", "B", "B", "B", "B", "B", "B", "Y", "Y", "Y", "B", "B", "B", "B", "B", "B", "B", "B", "B", "P", "P", "P", "P", "P", "P", "In", "In", "In", "In", "In", "P", "P", "P", "P", "P", "Ga", "Ga", "Ga", "Ga", "Ga", "P", "P", "P", "P", "P", "In", "In", "In", "In", "In", "P", "P", "P", "P", "P", "Ga", "Ga", "Ga", "Ga", "Ga", "P", "P", "P", "P", "P", "In", "In", "In", "In", "In", "P", "P", "P", "P", "P", "Ga", "Ga", "Ga", "Ga", "Ga", "P", "P", "P", "P", "P", "In", "In", "In", "In", "In", "P", "P", "P", "P", "P", "Ga", "Ga", "Ga", "Ga", "Ga", "P", "In", "P", "P", "P", "P", "P", "B", "B", "B", "B", "B", "B", "B", "Y", "Y", "Y", "B", "B", "B", "B", "B", "B", "B", "B", "B", "B", "B", "B", "B", "B", "B", "B", "B", "B", "B", "B", "B", "B", "B", "B", "B", "B", "B", "B", "B", "B", "B", "B", "B", "B", "B", "B", "Y", "Y", "Y", "B", "B", "B", "B", "B", "B", "B", "B", "B", "B", "B", "B", "B", "B", "B", "B", "B", "B", "B", "B", "B", "B", "B", "B", "B", "B", "B", "B", "B", "B", "B", "B", "B", "B", "B", "B", "Y", "Y", "Y", "B", "B", "B", "B", "B", "B", "B", "B", "B"], "cartesian_positions_angstrom": [[-9.014, 7.66, -15.883], [-2.362, 7.623, -15.848], [-3.696, 6.286, -15.832], [-7.669, 9.009, -15.852], [-1.001, 2.342, -15.861], [1.658, 5.006, -15.845], [2.131, 3.216, -15.893], [-0.121, 5.469, -15.862], [0.802, 1.88, -15.881], [-8.132, 10.789, -15.865], [-10.772, 8.135, -15.878], [-4.55, 3.206, -15.825], [-8.565, 5.846, -15.813], [-5.898, 8.527, -15.852], [-1.447, 4.101, -15.824], [-3.216, 4.522, -15.808], [-6.825, 5.406, -15.785], [-5.464, 6.76, -15.819], [-9.347, 6.669, -14.42], [0.075, 2.688, -14.42], [-7.092, 11.107, -14.432], [1.447, 3.941, -14.404], [-6.634, 9.326, -14.392], [-5.4, 3.873, -14.372], [-0.355, 4.45, -14.398], [-4.021, 5.222, -14.351], [-5.805, 5.695, -14.318], [-9.441, 9.501, -13.763], [-2.728, 2.738, -13.662], [-4.149, 8.082, -13.677], [-0.278, 1.442, -13.367], [-6.998, 8.236, -13.116], [-6.782, 6.548, -13.192], [-8.405, 7.133, -13.069], [-2.932, 5.406, -13.025], [-1.741, 6.812, -13.038], [-1.103, 5.108, -13.027], [2.538, 4.236, -13.05], [-11.628, 7.894, -13.026], [-10.108, 7.736, -11.664], [-5.852, 7.994, -11.509], [-3.462, 4.364, -11.412], [-0.531, 4.117, -11.413], [-5.584, 3.806, -11.321], [1.664, 4.09, -11.316], [-10.037, 9.838, -10.0], [-6.088, 5.969, -9.988], [-1.947, 2.258, -9.981], [-6.065, 9.915, -9.851], [-1.905, 5.875, -9.712], [-8.083, 9.972, -8.368], [-8.026, 5.987, -8.355], [0.02, 1.991, -8.359], [-4.057, 6.019, -8.337], [0.13, 6.047, -8.245], [-8.027, 7.99, -7.03], [-4.004, 4.043, -6.989], [-4.028, 7.99, -7.022], [-0.022, -0.004, -7.055], [0.076, 4.001, -7.028], [-10.029, 7.995, -5.729], [-2.021, 8.009, -5.708], [-6.027, 8.007, -5.715], [2.031, 3.994, -5.694], [-1.961, 4.014, -5.724], [-6.003, 10.005, -4.164], [-2.001, 6.003, -4.164], [-6.003, 6.003, -4.164], [2.001, 2.001, -4.164], [-2.001, 2.001, -4.164], [-8.004, 6.003, -2.616], [0.0, 6.003, -2.616], [-4.002, 6.003, -2.616], [-8.004, 10.005, -2.616], [0.0, 2.001, -2.616], [-8.004, 8.004, -1.308], [-4.002, 4.002, -1.308], [-4.002, 8.004, -1.308], [0.0, 0.0, -1.308], [0.0, 4.002, -1.308], [-10.005, 8.004, 0.0], [-2.001, 8.004, 0.0], [-6.003, 8.004, 0.0], [2.001, 4.002, 0.0], [-2.001, 4.002, 0.0], [-6.003, 10.005, 1.549], [-2.001, 6.003, 1.549], [-6.003, 6.003, 1.549], [2.001, 2.001, 1.549], [-2.001, 2.001, 1.549], [-8.004, 6.003, 3.098], [0.0, 6.003, 3.098], [-4.002, 6.003, 3.098], [-8.004, 10.005, 3.098], [0.0, 2.001, 3.098], [-8.004, 8.004, 4.406], [-4.002, 4.002, 4.406], [-4.002, 8.004, 4.406], [0.0, 0.0, 4.406], [0.0, 4.002, 4.406], [-9.996, 7.98, 5.717], [-2.016, 8.026, 5.706], [-5.997, 8.011, 5.723], [2.001, 4.015, 5.72], [-1.998, 4.004, 5.699], [-9.938, 9.994, 7.229], [-2.066, 6.01, 7.228], [-2.032, 2.026, 7.273], [-5.935, 9.993, 7.304], [-6.014, 6.014, 7.284], [0.038, 1.996, 8.764], [-0.087, 6.109, 8.76], [-7.968, 9.93, 8.846], [-4.02, 5.972, 8.846], [-7.955, 6.031, 8.906], [-11.555, 7.949, 9.923], [0.062, 4.081, 10.011], [-3.952, 7.973, 10.104], [-4.117, 4.025, 10.239], [-7.808, 8.0, 10.341], [-1.952, 3.723, 11.258], [2.128, 5.16, 11.329], [-9.851, 7.839, 11.482], [-5.776, 8.004, 11.548], [-2.188, 7.897, 11.738], [-8.252, 10.784, 12.933], [-0.078, 5.621, 12.982], [-1.662, 4.43, 13.074], [-1.963, 6.306, 13.086], [-10.787, 8.342, 13.1], [-6.675, 5.437, 13.118], [-5.576, 6.913, 13.177], [-0.476, 0.787, 13.172], [-7.267, 7.005, 13.403], [-5.619, 9.714, 13.733], [-4.295, 4.467, 13.868], [1.033, 3.034, 13.861], [-4.444, 7.251, 14.477], [-1.819, 3.322, 14.471], [-1.254, 1.527, 14.507], [-8.063, 7.997, 14.504], [-9.82, 8.534, 14.517], [-3.116, 8.554, 14.534], [-2.634, 6.819, 14.552], [-8.443, 9.78, 14.558], [0.96, 5.936, 14.592], [-0.717, 3.511, 15.894], [-10.066, 7.496, 15.936], [-4.715, 6.184, 15.93], [-6.06, 4.831, 15.96], [-6.948, 8.41, 15.948], [-7.383, 10.174, 15.953], [2.394, 4.412, 15.94], [0.614, 4.842, 15.956], [-5.197, 7.97, 15.968], [-9.177, 10.646, 15.972], [-2.937, 5.736, 15.985], [-1.591, 7.082, 15.997], [-0.253, 1.731, 16.0], [-8.278, 7.03, 15.99], [-2.5, 3.994, 16.002], [-10.516, 9.308, 15.982], [-3.857, 2.646, 16.017], [-7.858, 5.304, 15.974], [-3.722, 6.494, 17.421], [1.626, 5.162, 17.416], [-9.062, 7.825, 17.411], [-2.376, 7.831, 17.441], [-1.045, 2.526, 17.41], [-7.71, 9.153, 17.42], [-4.158, 8.283, 17.43], [-2.823, 2.962, 17.45], [-9.495, 9.619, 17.432], [-1.175, 5.308, 18.123], [-11.864, 7.98, 18.103], [-6.522, 6.63, 18.106], [-4.031, 5.469, 18.791], [1.326, 4.146, 18.782], [-9.365, 6.804, 18.782], [-5.358, 4.128, 18.812], [-0.022, 2.836, 18.786], [-6.688, 9.47, 18.78], [-3.559, 3.687, 18.81], [1.776, 2.355, 18.794], [-4.892, 9.02, 18.792], [-2.985, 5.756, 20.248], [2.371, 4.434, 20.228], [-8.317, 7.084, 20.233], [-1.648, 7.092, 20.259], [-0.3, 1.772, 20.227], [-6.982, 8.428, 20.224], [-3.86, 2.637, 20.256], [-10.526, 9.306, 20.244], [-5.195, 7.972, 20.241], [-4.769, 6.223, 20.253], [0.576, 4.894, 20.253], [-10.102, 7.56, 20.241], [-2.515, 3.98, 20.269], [-9.183, 10.648, 20.251], [-7.85, 5.305, 20.252], [-6.11, 4.878, 20.269], [-0.775, 3.554, 20.265], [-7.443, 10.21, 20.246], [-4.622, 3.389, 21.715], [0.731, 2.069, 21.7], [-5.954, 8.736, 21.686], [-3.285, 4.731, 21.722], [2.064, 3.418, 21.698], [-8.608, 6.059, 21.699], [-5.065, 5.188, 21.715], [0.268, 3.855, 21.716], [-6.394, 10.523, 21.692], [-2.101, 2.208, 22.384], [-8.766, 8.901, 22.37], [-3.44, 7.54, 22.389], [-0.94, 6.362, 23.086], [0.431, 1.045, 23.068], [-6.254, 7.712, 23.042], [-2.265, 5.025, 23.106], [3.094, 3.726, 23.061], [-7.582, 6.378, 23.067], [-0.462, 4.59, 23.095], [-7.129, 11.264, 23.051], [-5.783, 5.933, 23.079]]}}, {"contact_face": "(311)", "contact_strains_percent": [6.9, -3.3], "area_angstrom2": 48.0, "formula": "B70Ga12In12P27Y7", "electron_barrier_eV": 0.64, "hole_barrier_eV": 1.09, "interface_energy_J_per_m2": null, "k_mesh": [6, 4, 1], "largest_force_eV_per_angstrom": 0.096, "relaxation_settled": true, "thickest_mixed_layer_angstrom": 0.0, "contact_atoms": 77, "contact_atoms_over_3.6_angstrom_from_the_semiconductors": 51, "structure_from_the_learned_potential": {"lattice_angstrom": [[4.002, 4.002, 0.0], [-8.004, 4.002, 0.0], [-3.047, 1.023, 38.313]], "species": ["B", "B", "B", "B", "B", "B", "B", "B", "B", "B", "B", "B", "Y", "B", "B", "B", "B", "B", "B", "Y", "P", "P", "P", "In", "In", "In", "P", "P", "P", "Ga", "Ga", "Ga", "P", "P", "P", "In", "In", "In", "P", "P", "P", "Ga", "Ga", "Ga", "P", "P", "P", "In", "In", "In", "P", "P", "P", "Ga", "Ga", "Ga", "P", "P", "P", "In", "In", "In", "P", "P", "P", "Ga", "Ga", "Ga", "P", "P", "P", "B", "B", "B", "B", "B", "Y", "B", "B", "B", "B", "B", "B", "B", "B", "B", "B", "B", "Y", "B", "B", "B", "B", "B", "B", "B", "B", "B", "B", "B", "B", "Y", "B", "B", "B", "B", "B", "B", "B", "B", "B", "B", "B", "B", "Y", "B", "B", "B", "B", "B", "B", "B", "B", "B", "B", "B", "B", "Y"], "cartesian_positions_angstrom": [[-2.036, 6.037, -15.873], [-4.796, 3.448, -15.795], [3.311, 3.489, -15.773], [0.629, 4.874, -15.742], [1.894, 2.14, -15.68], [0.178, 2.355, -15.173], [-1.114, 1.077, -15.128], [-2.512, 5.216, -14.394], [-3.968, 3.988, -14.354], [-5.088, 6.693, -14.235], [-2.625, 1.359, -14.131], [0.196, 4.012, -14.119], [-6.647, 3.915, -14.071], [1.292, 2.518, -13.964], [-4.013, 5.544, -13.667], [-2.851, 2.996, -13.592], [-1.401, 4.272, -13.484], [1.788, 3.919, -13.215], [-4.128, 4.186, -12.574], [-0.67, 2.046, -12.571], [-2.346, 4.104, -11.732], [-5.764, 4.011, -11.46], [1.582, 3.987, -11.282], [-1.973, 6.017, -9.953], [-5.867, 5.988, -9.89], [-2.135, 2.091, -9.814], [0.018, 1.994, -8.412], [-3.93, 6.012, -8.315], [-0.068, 6.005, -8.272], [-4.005, 4.024, -6.99], [-0.002, 0.022, -7.038], [0.015, 3.964, -7.03], [-6.014, 4.016, -5.718], [2.009, 3.996, -5.728], [-1.987, 3.993, -5.722], [-2.001, 6.003, -4.164], [2.001, 2.001, -4.164], [-2.001, 2.001, -4.164], [-4.002, 2.001, -2.616], [-4.002, 6.003, -2.616], [0.0, 2.001, -2.616], [-4.002, 4.002, -1.308], [0.0, 0.0, -1.308], [0.0, 4.002, -1.308], [-6.003, 4.002, -0.0], [2.001, 4.002, -0.0], [-2.001, 4.002, -0.0], [-2.001, 6.003, 1.549], [2.001, 2.001, 1.549], [-2.001, 2.001, 1.549], [-4.002, 2.001, 3.098], [-4.002, 6.003, 3.098], [0.0, 2.001, 3.098], [-4.002, 4.002, 4.406], [0.0, 0.0, 4.406], [0.0, 4.002, 4.406], [-6.012, 4.01, 5.718], [2.005, 3.977, 5.707], [-1.997, 4.002, 5.729], [-1.972, 1.97, 7.232], [-2.012, 6.021, 7.259], [1.956, 1.997, 7.275], [-3.962, 1.993, 8.758], [-4.045, 5.997, 8.808], [-0.035, 2.008, 8.894], [-3.883, 3.978, 10.061], [-7.846, 3.966, 10.107], [-0.134, 4.066, 10.131], [-5.849, 3.825, 11.262], [-2.036, 4.029, 11.527], [1.801, 4.399, 11.562], [-1.888, 2.301, 12.279], [-1.897, 6.922, 12.98], [3.295, 3.839, 12.984], [0.907, 5.468, 13.078], [-2.246, 5.193, 13.135], [-6.161, 5.603, 13.278], [-3.57, 6.626, 13.545], [-0.996, 1.514, 13.545], [1.769, 4.138, 13.653], [-0.697, 5.857, 13.709], [-3.612, 4.789, 14.287], [-4.892, 3.49, 14.279], [-6.624, 3.55, 14.888], [-1.57, 4.782, 14.908], [-0.196, 2.11, 14.988], [1.151, 3.345, 15.054], [-4.054, 6.22, 15.169], [-2.803, 2.271, 15.506], [1.046, 1.077, 15.67], [-1.473, 6.428, 15.686], [-0.46, 3.709, 15.712], [-5.616, 6.371, 15.892], [-2.947, 5.129, 15.895], [2.095, 3.982, 16.515], [-0.565, 1.244, 16.52], [-3.469, 4.269, 17.314], [-4.696, 2.844, 17.201], [-0.857, 2.871, 17.259], [0.469, 4.181, 17.262], [-6.206, 5.389, 17.267], [-3.548, 7.006, 17.641], [-5.135, 4.345, 18.011], [-2.384, 3.063, 18.028], [0.307, 5.697, 18.071], [0.262, 1.757, 18.048], [1.67, 3.034, 17.975], [-2.581, 4.709, 18.771], [-1.308, 6.035, 18.732], [-0.186, 0.88, 19.479], [2.486, 3.551, 19.455], [-5.508, 3.596, 19.576], [-4.209, 4.928, 19.463], [-2.795, 2.204, 19.534], [-0.313, 3.664, 19.903], [-1.747, 1.154, 20.269], [-7.05, 3.791, 20.283], [-4.399, 6.448, 20.269], [-4.404, 2.394, 20.246], [-3.098, 3.8, 20.257], [0.636, 1.402, 21.002], [1.954, 2.692, 20.968], [-0.907, 5.514, 21.687], [-2.292, 4.292, 21.711], [1.775, 4.28, 21.763], [-0.942, 1.629, 21.808], [-3.482, 6.905, 21.755], [-5.073, 4.381, 22.102]]}, "structure_relaxed_in_r2scan": {"lattice_angstrom": [[4.002, 4.002, 0.0], [-8.004, 4.002, 0.0], [-3.053, 1.012, 38.279]], "species": ["B", "B", "B", "B", "B", "B", "B", "B", "B", "B", "B", "B", "Y", "B", "B", "B", "B", "B", "B", "Y", "P", "P", "P", "In", "In", "In", "P", "P", "P", "Ga", "Ga", "Ga", "P", "P", "P", "In", "In", "In", "P", "P", "P", "Ga", "Ga", "Ga", "P", "P", "P", "In", "In", "In", "P", "P", "P", "Ga", "Ga", "Ga", "P", "P", "P", "In", "In", "In", "P", "P", "P", "Ga", "Ga", "Ga", "P", "P", "P", "B", "B", "B", "B", "B", "Y", "B", "B", "B", "B", "B", "B", "B", "B", "B", "B", "B", "Y", "B", "B", "B", "B", "B", "B", "B", "B", "B", "B", "B", "B", "Y", "B", "B", "B", "B", "B", "B", "B", "B", "B", "B", "B", "B", "Y", "B", "B", "B", "B", "B", "B", "B", "B", "B", "B", "B", "B", "Y"], "cartesian_positions_angstrom": [[-2.045, 6.099, -15.854], [-4.777, 3.457, -15.814], [3.302, 3.494, -15.79], [0.606, 4.851, -15.757], [1.886, 2.126, -15.672], [0.185, 2.376, -15.197], [-1.125, 1.07, -15.123], [-2.507, 5.257, -14.419], [-3.939, 4.016, -14.388], [-5.087, 6.715, -14.283], [-2.681, 1.316, -14.124], [0.18, 3.974, -14.144], [-6.627, 3.917, -14.065], [1.292, 2.465, -13.938], [-4.03, 5.552, -13.641], [-2.929, 2.959, -13.56], [-1.43, 4.261, -13.519], [1.739, 3.889, -13.197], [-4.138, 4.208, -12.57], [-0.678, 2.033, -12.587], [-2.315, 4.084, -11.746], [-5.782, 3.976, -11.477], [1.715, 3.964, -11.276], [-2.005, 6.007, -9.96], [-5.874, 5.929, -9.889], [-2.146, 2.104, -9.847], [0.002, 1.993, -8.413], [-3.945, 6.0, -8.301], [-0.073, 5.999, -8.287], [-4.009, 4.009, -6.992], [-0.011, 0.026, -7.043], [0.016, 3.959, -7.038], [-6.02, 4.014, -5.712], [2.003, 3.999, -5.719], [-1.989, 3.993, -5.717], [-2.001, 6.003, -4.164], [2.001, 2.001, -4.164], [-2.001, 2.001, -4.164], [-4.002, 2.001, -2.616], [-4.002, 6.003, -2.616], [0.0, 2.001, -2.616], [-4.002, 4.002, -1.308], [0.0, 0.0, -1.308], [0.0, 4.002, -1.308], [-6.003, 4.002, 0.0], [2.001, 4.002, 0.0], [-2.001, 4.002, 0.0], [-2.001, 6.003, 1.549], [2.001, 2.001, 1.549], [-2.001, 2.001, 1.549], [-4.002, 2.001, 3.098], [-4.002, 6.003, 3.098], [0.0, 2.001, 3.098], [-4.002, 4.002, 4.406], [0.0, 0.0, 4.406], [0.0, 4.002, 4.406], [-6.014, 4.027, 5.718], [2.003, 3.976, 5.713], [-1.996, 4.011, 5.729], [-1.945, 1.975, 7.241], [-2.024, 6.038, 7.267], [1.943, 2.001, 7.312], [-3.956, 2.011, 8.733], [-4.044, 6.038, 8.828], [-0.036, 1.996, 8.945], [-3.88, 4.004, 10.03], [-7.909, 3.958, 10.27], [-0.108, 4.092, 10.124], [-5.82, 3.804, 11.241], [-2.036, 4.037, 11.486], [1.811, 4.503, 11.517], [-1.94, 2.298, 12.217], [-1.889, 6.914, 12.952], [3.346, 3.846, 12.887], [0.879, 5.487, 13.057], [-2.25, 5.18, 13.097], [-6.146, 5.613, 13.186], [-3.562, 6.593, 13.489], [-0.952, 1.502, 13.443], [1.792, 4.127, 13.589], [-0.698, 5.834, 13.679], [-3.584, 4.758, 14.264], [-4.901, 3.468, 14.284], [-6.62, 3.546, 14.801], [-1.589, 4.752, 14.866], [-0.172, 2.098, 14.902], [1.159, 3.339, 14.993], [-4.042, 6.212, 15.099], [-2.764, 2.296, 15.441], [1.067, 1.082, 15.597], [-1.492, 6.409, 15.65], [-0.466, 3.676, 15.642], [-5.594, 6.36, 15.811], [-2.934, 5.127, 15.856], [2.123, 3.967, 16.453], [-0.538, 1.243, 16.442], [-3.46, 4.243, 17.259], [-4.718, 2.846, 17.15], [-0.836, 2.87, 17.215], [0.497, 4.192, 17.159], [-6.166, 5.418, 17.209], [-3.574, 6.993, 17.614], [-5.111, 4.37, 17.955], [-2.362, 3.052, 17.978], [0.326, 5.704, 17.965], [0.287, 1.745, 17.98], [1.661, 3.056, 17.939], [-2.583, 4.674, 18.716], [-1.276, 6.01, 18.685], [-0.186, 0.887, 19.432], [2.488, 3.554, 19.412], [-5.526, 3.582, 19.502], [-4.207, 4.904, 19.439], [-2.82, 2.184, 19.475], [-0.303, 3.669, 19.847], [-1.756, 1.15, 20.214], [-7.064, 3.77, 20.223], [-4.4, 6.425, 20.215], [-4.414, 2.431, 20.221], [-3.073, 3.785, 20.202], [0.636, 1.388, 20.957], [1.978, 2.69, 20.927], [-0.918, 5.524, 21.639], [-2.282, 4.265, 21.657], [1.76, 4.282, 21.7], [-0.956, 1.616, 21.766], [-3.497, 6.894, 21.713], [-5.077, 4.377, 22.084]]}}, {"contact_face": "(100)", "contact_strains_percent": [6.9, 6.9], "area_angstrom2": 64.1, "formula": "B104Ga16In16P36Y10", "electron_barrier_eV": 0.28, "hole_barrier_eV": 1.45, "interface_energy_J_per_m2": null, "k_mesh": [4, 4, 1], "largest_force_eV_per_angstrom": 0.035, "relaxation_settled": true, "thickest_mixed_layer_angstrom": 0.0, "contact_atoms": 114, "contact_atoms_over_3.6_angstrom_from_the_semiconductors": 78, "structure_from_the_learned_potential": {"lattice_angstrom": [[8.004, 0.0, 0.0], [0.0, 8.004, 0.0], [2.079, -2.08, 40.457]], "species": ["B", "B", "B", "B", "B", "B", "B", "B", "B", "B", "B", "B", "B", "B", "B", "B", "Y", "Y", "B", "B", "B", "B", "B", "B", "B", "B", "P", "P", "P", "P", "In", "In", "In", "In", "P", "P", "P", "P", "Ga", "Ga", "Ga", "Ga", "P", "P", "P", "P", "In", "In", "In", "In", "P", "P", "P", "P", "Ga", "Ga", "Ga", "Ga", "P", "P", "P", "P", "In", "In", "In", "In", "P", "P", "P", "P", "Ga", "Ga", "Ga", "Ga", "P", "P", "P", "P", "In", "In", "In", "In", "P", "P", "P", "P", "Ga", "Ga", "Ga", "Ga", "P", "P", "P", "P", "B", "B", "B", "B", "B", "B", "B", "B", "Y", "Y", "B", "B", "B", "B", "B", "B", "B", "B", "B", "B", "B", "B", "B", "B", "B", "B", "B", "B", "B", "B", "B", "B", "B", "B", "Y", "Y", "B", "B", "B", "B", "B", "B", "B", "B", "B", "B", "B", "B", "B", "B", "B", "B", "B", "B", "B", "B", "B", "B", "B", "B", "Y", "Y", "B", "B", "B", "B", "B", "B", "B", "B", "B", "B", "B", "B", "B", "B", "B", "B", "B", "B", "B", "B", "B", "B", "B", "B", "Y", "Y"], "cartesian_positions_angstrom": [[1.999, 0.627, -15.586], [6.001, 4.629, -15.586], [0.567, 2.048, -15.543], [4.569, 6.05, -15.543], [5.994, 7.384, -15.476], [1.992, 3.382, -15.476], [3.312, 2.044, -15.363], [7.314, 6.046, -15.363], [1.975, 7.382, -14.3], [5.977, 3.38, -14.3], [5.977, 0.668, -14.268], [1.975, 4.67, -14.268], [3.285, 6.03, -14.192], [7.288, 2.028, -14.192], [0.613, 6.027, -14.103], [4.615, 2.025, -14.103], [1.926, 2.003, -13.231], [5.928, 6.005, -13.231], [7.316, 3.464, -13.064], [3.314, 7.466, -13.064], [0.659, 7.519, -13.059], [4.661, 3.517, -13.059], [3.326, 4.591, -13.056], [7.328, 0.589, -13.056], [4.647, 0.538, -13.048], [0.645, 4.539, -13.048], [1.992, 4.358, -11.594], [5.994, 0.356, -11.594], [5.993, 3.662, -11.587], [1.992, 7.664, -11.587], [2.018, 2.004, -10.066], [6.02, 6.006, -10.066], [2.001, 6.009, -9.684], [6.003, 2.007, -9.684], [0.102, 2.006, -8.344], [4.104, 6.008, -8.345], [3.909, 2.006, -8.332], [7.911, 6.008, -8.332], [0.004, 0.009, -7.019], [0.003, 4.005, -7.019], [4.005, 8.007, -7.019], [4.006, 4.011, -7.019], [6.007, 0.012, -5.727], [6.007, 3.99, -5.726], [2.005, 7.992, -5.726], [2.005, 4.014, -5.727], [6.003, 6.003, -4.164], [6.003, 2.001, -4.164], [2.001, 6.003, -4.164], [2.001, 2.001, -4.164], [8.004, 6.003, -2.616], [0.0, 2.001, -2.616], [4.002, 6.003, -2.616], [4.002, 2.001, -2.616], [0.0, 0.0, -1.308], [0.0, 4.002, -1.308], [4.002, 8.004, -1.308], [4.002, 4.002, -1.308], [6.003, 0.0, -0.0], [6.003, 4.002, -0.0], [2.001, 8.004, -0.0], [2.001, 4.002, -0.0], [6.003, 6.003, 1.549], [6.003, 2.001, 1.549], [2.001, 6.003, 1.549], [2.001, 2.001, 1.549], [8.004, 6.003, 3.098], [0.0, 2.001, 3.098], [4.002, 6.003, 3.098], [4.002, 2.001, 3.098], [0.0, 0.0, 4.406], [0.0, 4.002, 4.406], [4.002, 8.004, 4.406], [4.002, 4.002, 4.406], [6.013, -0.006, 5.72], [5.996, 3.995, 5.723], [1.994, 7.997, 5.723], [2.011, 3.996, 5.72], [5.998, 6.0, 7.256], [1.996, 1.998, 7.255], [6.006, 1.993, 7.257], [2.004, 5.996, 7.257], [4.001, 1.927, 8.814], [-0.001, 5.929, 8.814], [0.001, 2.059, 8.828], [4.002, 6.061, 8.828], [4.015, 3.988, 9.964], [0.013, 7.99, 9.964], [7.987, 4.004, 10.238], [3.985, 0.002, 10.238], [5.702, 3.971, 11.579], [1.7, 7.975, 11.579], [6.35, 7.977, 11.595], [2.348, 3.976, 11.595], [2.56, 2.628, 13.054], [6.561, 6.629, 13.055], [6.615, 1.303, 13.063], [2.612, 5.306, 13.064], [5.547, 2.642, 13.066], [1.544, 6.645, 13.064], [5.497, 5.288, 13.067], [1.496, 1.286, 13.068], [4.026, 7.902, 13.246], [0.024, 3.9, 13.246], [4.055, 2.589, 14.107], [0.053, 6.591, 14.107], [4.056, 5.261, 14.199], [0.054, 1.259, 14.199], [2.7, 3.953, 14.277], [6.702, 7.955, 14.277], [5.405, 3.957, 14.309], [1.403, 7.959, 14.309], [0.072, 5.291, 15.369], [4.074, 1.289, 15.369], [1.411, 3.97, 15.489], [5.413, 7.972, 15.489], [4.077, 6.542, 15.549], [0.075, 2.54, 15.549], [2.655, 7.978, 15.598], [6.658, 3.976, 15.598], [6.829, 5.419, 16.666], [2.827, 1.418, 16.666], [1.337, 5.34, 16.67], [5.339, 1.338, 16.67], [1.522, 2.622, 16.667], [5.524, 6.624, 16.667], [6.634, 2.533, 16.651], [2.632, 6.535, 16.651], [0.003, 7.899, 16.614], [4.005, 3.897, 16.614], [6.666, 3.963, 17.716], [2.664, 7.965, 17.716], [0.066, 2.518, 17.71], [4.067, 6.52, 17.71], [0.067, 5.247, 17.966], [4.069, 1.245, 17.966], [1.371, 3.955, 17.885], [5.373, 7.957, 17.885], [5.356, 3.957, 18.943], [1.354, 7.959, 18.943], [4.065, 5.246, 18.941], [0.063, 1.244, 18.941], [4.074, 2.52, 19.195], [0.072, 6.522, 19.195], [2.654, 3.959, 19.162], [6.656, 7.961, 19.162], [2.812, 5.427, 20.227], [6.814, 1.425, 20.227], [5.365, 5.26, 20.233], [1.363, 1.258, 20.232], [5.532, 2.706, 20.237], [1.53, 6.708, 20.237], [2.624, 2.516, 20.233], [6.626, 6.518, 20.233], [3.976, 7.876, 20.233], [-0.026, 3.874, 20.233], [2.623, 3.968, 21.265], [6.625, 7.97, 21.265], [4.065, 2.546, 21.304], [0.063, 6.548, 21.304], [4.06, 5.25, 21.522], [0.058, 1.248, 21.522], [5.348, 3.958, 21.525], [1.346, 7.96, 21.525], [1.348, 3.963, 22.499], [5.35, 7.965, 22.499], [0.058, 5.267, 22.579], [4.06, 1.265, 22.579], [0.064, 2.558, 22.743], [4.066, 6.56, 22.743], [6.627, 3.959, 22.753], [2.625, 7.961, 22.753], [6.729, 5.415, 23.798], [2.727, 1.413, 23.798], [1.438, 5.234, 23.794], [5.44, 1.232, 23.794], [1.52, 2.716, 23.798], [5.522, 6.718, 23.798], [6.64, 2.524, 23.814], [2.638, 6.526, 23.814], [-0.006, 7.901, 23.856], [3.996, 3.899, 23.856]]}, "structure_relaxed_in_r2scan": {"lattice_angstrom": [[8.004, 0.0, 0.0], [0.0, 8.004, 0.0], [2.07, -2.033, 40.474]], "species": ["B", "B", "B", "B", "B", "B", "B", "B", "B", "B", "B", "B", "B", "B", "B", "B", "Y", "Y", "B", "B", "B", "B", "B", "B", "B", "B", "P", "P", "P", "P", "In", "In", "In", "In", "P", "P", "P", "P", "Ga", "Ga", "Ga", "Ga", "P", "P", "P", "P", "In", "In", "In", "In", "P", "P", "P", "P", "Ga", "Ga", "Ga", "Ga", "P", "P", "P", "P", "In", "In", "In", "In", "P", "P", "P", "P", "Ga", "Ga", "Ga", "Ga", "P", "P", "P", "P", "In", "In", "In", "In", "P", "P", "P", "P", "Ga", "Ga", "Ga", "Ga", "P", "P", "P", "P", "B", "B", "B", "B", "B", "B", "B", "B", "Y", "Y", "B", "B", "B", "B", "B", "B", "B", "B", "B", "B", "B", "B", "B", "B", "B", "B", "B", "B", "B", "B", "B", "B", "B", "B", "Y", "Y", "B", "B", "B", "B", "B", "B", "B", "B", "B", "B", "B", "B", "B", "B", "B", "B", "B", "B", "B", "B", "B", "B", "B", "B", "Y", "Y", "B", "B", "B", "B", "B", "B", "B", "B", "B", "B", "B", "B", "B", "B", "B", "B", "B", "B", "B", "B", "B", "B", "B", "B", "Y", "Y"], "cartesian_positions_angstrom": [[1.99, 0.576, -15.629], [5.992, 4.578, -15.629], [0.511, 2.018, -15.63], [4.514, 6.02, -15.63], [5.997, 7.378, -15.543], [1.995, 3.375, -15.543], [3.281, 2.017, -15.403], [7.283, 6.019, -15.403], [1.971, 7.362, -14.346], [5.973, 3.36, -14.346], [5.979, 0.633, -14.318], [1.977, 4.635, -14.318], [3.27, 6.009, -14.245], [7.272, 2.007, -14.245], [0.578, 6.009, -14.12], [4.58, 2.007, -14.12], [1.896, 2.002, -13.26], [5.898, 6.004, -13.26], [7.303, 3.44, -13.106], [3.301, 7.442, -13.106], [0.676, 7.513, -13.099], [4.678, 3.511, -13.099], [3.318, 4.58, -13.096], [7.32, 0.578, -13.096], [4.661, 0.507, -13.097], [0.659, 4.509, -13.097], [1.998, 4.351, -11.601], [6.0, 0.349, -11.601], [6.003, 3.659, -11.593], [2.001, 7.661, -11.593], [2.023, 2.003, -10.095], [6.025, 6.005, -10.095], [1.995, 6.0, -9.689], [5.997, 1.998, -9.689], [0.105, 2.002, -8.363], [4.107, 6.004, -8.363], [3.906, 2.003, -8.342], [7.908, 6.005, -8.342], [0.003, 0.006, -7.036], [0.003, 3.998, -7.036], [4.005, 8.0, -7.036], [4.005, 4.008, -7.036], [6.006, 0.015, -5.72], [6.006, 3.989, -5.72], [2.004, 7.991, -5.72], [2.004, 4.018, -5.72], [6.003, 6.003, -4.164], [6.003, 2.001, -4.164], [2.001, 6.003, -4.164], [2.001, 2.001, -4.164], [8.004, 6.003, -2.616], [0.0, 2.001, -2.616], [4.002, 6.003, -2.616], [4.002, 2.001, -2.616], [0.0, 0.0, -1.308], [0.0, 4.002, -1.308], [4.002, 8.004, -1.308], [4.002, 4.002, -1.308], [6.003, 0.0, 0.0], [6.003, 4.002, 0.0], [2.001, 8.004, 0.0], [2.001, 4.002, 0.0], [6.003, 6.003, 1.549], [6.003, 2.001, 1.549], [2.001, 6.003, 1.549], [2.001, 2.001, 1.549], [8.004, 6.003, 3.098], [0.0, 2.001, 3.098], [4.002, 6.003, 3.098], [4.002, 2.001, 3.098], [0.0, 0.0, 4.406], [0.0, 4.002, 4.406], [4.002, 8.004, 4.406], [4.002, 4.002, 4.406], [6.018, 0.0, 5.718], [5.995, 4.002, 5.72], [1.993, 8.004, 5.72], [2.016, 4.002, 5.718], [6.015, 6.004, 7.272], [2.013, 2.002, 7.272], [6.028, 2.0, 7.272], [2.026, 6.002, 7.272], [4.023, 1.93, 8.816], [0.021, 5.932, 8.816], [0.021, 2.072, 8.838], [4.023, 6.074, 8.838], [4.027, 3.991, 9.959], [0.025, 7.993, 9.959], [8.018, 4.016, 10.272], [4.017, 0.014, 10.272], [5.692, 3.997, 11.607], [1.69, 7.999, 11.607], [6.387, 8.0, 11.619], [2.385, 3.997, 11.619], [2.545, 2.657, 13.11], [6.548, 6.659, 13.109], [6.619, 1.31, 13.112], [2.617, 5.312, 13.112], [5.551, 2.675, 13.112], [1.549, 6.676, 13.112], [5.481, 5.292, 13.121], [1.479, 1.29, 13.121], [4.039, 7.89, 13.281], [0.037, 3.888, 13.281], [4.048, 2.572, 14.135], [0.046, 6.574, 14.135], [4.048, 5.265, 14.262], [0.046, 1.263, 14.262], [2.676, 3.971, 14.338], [6.678, 7.973, 14.338], [5.398, 3.966, 14.367], [1.396, 7.968, 14.367], [0.058, 5.275, 15.418], [4.06, 1.273, 15.418], [1.418, 3.99, 15.562], [5.42, 7.992, 15.562], [4.061, 6.508, 15.647], [0.059, 2.506, 15.647], [2.613, 7.989, 15.653], [6.615, 3.987, 15.653], [6.8, 5.416, 16.709], [2.798, 1.414, 16.709], [1.305, 5.361, 16.725], [5.307, 1.359, 16.725], [1.504, 2.62, 16.712], [5.506, 6.622, 16.712], [6.6, 2.549, 16.699], [2.598, 6.551, 16.699], [0.004, 7.839, 16.636], [4.006, 3.837, 16.636], [6.628, 3.976, 17.758], [2.626, 7.978, 17.758], [0.044, 2.483, 17.72], [4.046, 6.485, 17.72], [0.05, 5.234, 18.007], [4.052, 1.232, 18.007], [1.366, 3.967, 17.903], [5.368, 7.969, 17.903], [5.339, 3.971, 18.992], [1.337, 7.973, 18.992], [4.043, 5.238, 18.974], [0.041, 1.236, 18.974], [4.052, 2.49, 19.242], [0.05, 6.492, 19.242], [2.612, 3.964, 19.189], [6.614, 7.966, 19.189], [2.751, 5.418, 20.233], [6.753, 1.416, 20.233], [5.356, 5.279, 20.245], [1.354, 1.277, 20.245], [5.493, 2.677, 20.257], [1.491, 6.679, 20.257], [2.597, 2.523, 20.245], [6.6, 6.525, 20.245], [3.939, 7.867, 20.245], [-0.063, 3.865, 20.245], [2.565, 3.977, 21.25], [6.567, 7.979, 21.25], [4.039, 2.537, 21.3], [0.037, 6.539, 21.3], [4.046, 5.265, 21.496], [0.044, 1.263, 21.496], [5.313, 3.969, 21.517], [1.311, 7.971, 21.517], [1.306, 3.977, 22.484], [5.308, 7.979, 22.484], [0.04, 5.294, 22.587], [4.042, 1.292, 22.587], [0.05, 2.553, 22.73], [4.052, 6.555, 22.73], [6.562, 3.972, 22.771], [2.56, 7.974, 22.771], [6.697, 5.432, 23.779], [2.695, 1.43, 23.779], [1.434, 5.235, 23.766], [5.436, 1.233, 23.766], [1.489, 2.723, 23.783], [5.491, 6.725, 23.783], [6.628, 2.524, 23.791], [2.626, 6.526, 23.791], [-0.089, 7.936, 23.856], [3.914, 3.934, 23.856]]}}], "notes_on_the_results": {"why_null": "Values of interface_energy_J_per_m2 and interface_energy_with_no_reservoir_J_per_m2 that aren't known to be sound are left out.", "notes": ["in cells 1, 2 and 3 the two interfaces together are rich in the semiconductor's anions, as the search could choose among a face's endings and add atoms; a real contact with fewer to draw on could have another barrier", "the search could add or remove atoms at the chemical potentials given, as if from a reservoir", "along (001) this ordered alloy is a stack of pure planes, and the search tried only three of each face's four endings, so which parent compound's layer meets the contact, and a surplus of up to a plane, may come from that limit or from only a slight preference"]}, "run_times": ["structure search with the learned potential PET-MAD, 3 runs (128 to 224 atoms): 1,229 to 1,577 s each on 16 vCPUs (AMD EPYC).", "r²SCAN relaxation of a contact's cell in our DFT code, 3 runs (128 to 224 atoms): 120 to 268 s each on 16 vCPUs (Intel Xeon).", "r²SCAN single point of a contact's cell in our DFT code (224 atoms): 152 s on 32 vCPUs (Intel Xeon).", "r²SCAN single point of the bulk semiconductor in our DFT code (4 atoms): 4 s on 16 vCPUs (AMD EPYC).", "r²SCAN single points of the bulk references in our DFT code, 6 runs (1 to 13 atoms): 4 to 11 s each on 8 vCPUs (AMD EPYC, Intel Xeon).", "r²SCAN single points of the bulk references in our DFT code (2 atoms): 5 s on 16 vCPUs (AMD EPYC).", "r²SCAN single point of a contact's cell in our DFT code, 2 runs (128 to 182 atoms): 120 to 126 s each on 16 vCPUs (Intel Xeon)."]}